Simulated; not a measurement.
{"formula": "BaSrNiF6", "space_group": "P-31c", "property": "refractive index and optical absorption", "method": {"name": "r²SCAN+U by independent particles, moved to HSE06's gap, without excitons, local fields, phonons or spin–orbit coupling", "program": "dft", "known_error": "We have no test on magnets, and in our tests on 54 other crystals with direct gaps over 1.2 eV, it missed the refractive index measured below the gap by 3% on average."}, "notes": ["In a magnet one shift for all transitions is crude, and those within an ion's own shell, which colour many such crystals, are missing.", "The onsets share the error of HSE06's gap. In our tests on 44 magnetic insulators of 3d metals, HSE06 missed the measured gap, mostly an edge of absorption, by 0.7 eV on average, and was usually too wide.", "Coordinates of k are in the reciprocal axes of the conventional cell.", "The remaining notes are on the crystal's structure and ground state.", "In our tests on five chlorides and bromides, the gap in r²SCAN with a U was up to 1.5 eV too narrow. We have tested no fluoride, whose gap may be several eV too narrow.", "r²SCAN+U can choose the wrong magnetic order, or give one to a crystal that really has none."], "caution": "The crystal's structure or ground state is in some doubt; see the notes after the results.", "values": {"refractive_index_at_long_wavelengths": 1.46, "electronic_permittivity": 2.13, "refractive_index_at_589_nm": 1.47, "refractive_index_at_589_nm_by_polarisation": {"across c": 1.47, "along c": 1.46}, "birefringence_at_long_wavelengths": 0.012, "birefringence_at_589_nm": 0.013, "abbe_number": 82, "onset_of_direct_absorption_at_1_per_μm_eV": 7.99, "onset_above_band_gap_eV": 1.49, "onset_of_direct_absorption_at_10_per_μm_eV": 8.23, "direct_absorption_at_589_nm_per_μm": 0, "efficiency_of_an_ideal_solar_cell_0.5_μm_thick_by_direct_absorption_percent": 0.0}, "structure": {"cell": {"a": 5.859, "c": 10.74}, "sites": [["Ba", "2b", 0, 0, 0], ["Sr", "2c", "1/3", "2/3", 0.25], ["Ni", "2d", "2/3", "1/3", 0.25], ["F", "12i", 0.0487, 0.3826, 0.643]], "relaxed_in": "r²SCAN+U (U = 2.4 eV on Ni)", "starting_structure": "a calculated one from the Alexandria database"}, "ground_state": {"method": "r²SCAN+U", "program": "dft", "energy_above_hull_meV_per_atom": 110, "magnetic_order": "ferromagnetic", "kind_of_order_is_decided_in_this_method": false}, "notes_on_the_results": {"notes": ["Every transition is moved up by 1.05 eV, which makes the least direct gap 6.56 eV, as in HSE06. The band gap in HSE06 is 6.50 eV, and without a phonon or the flip of a spin nothing is absorbed between the two.", "The transition across r²SCAN+U's least direct gap, at a point near k = (0.25, 0.21, 0.44), is forbidden or nearly so: its Kane energy 2|p|²/m is under 0.01 eV. The first transition at that point whose mean Kane energy is 1 eV or more lies 3.06 eV higher.", "Direct absorption that is under 1 per μm, but can still matter in a thick piece, begins at the least direct gap of 6.56 eV.", "The polarisations' onsets lie close together: their spread, from where one reaches 1 per μm to where all do, is 0.01 eV.", "Up to 14 eV, the mean ε₂, smoothed by 0.1 eV, has 5 peaks, of which the lowest in energy and the most prominent are 0.80 at 8.4 eV, 1.5 at 9.6 eV, 2.0 at 12.1 eV and 1.8 at 13.4 eV.", "The remaining notes are on the crystal's structure and ground state.", "The magnetic order is undecided, since the lowest states are too close to rank with confidence."]}, "run_times": {"this_property": ["HSE06 single point with band energies (18 atoms, 32 k-points, bands at 3 k-points, spin-polarised): 62 s on 16 vCPUs (AMD EPYC).", "r²SCAN+U single point with independent-particle optics (18 atoms, 150 k-points, 75-point k-mesh for the optics, 181 bands, k·p interpolation between the k-points, spin-polarised): 44 s on 16 vCPUs (AMD EPYC).", "r²SCAN+U single point with independent-particle optics (18 atoms, 150 k-points, 1 k-point for the optics, 73 empty bands, spin-polarised): 37 s on 16 vCPUs (AMD EPYC).", "Together these used 38 vCPU-minutes."]}}